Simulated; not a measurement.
{"formula": "Mg3PtBi", "space_group": "P2_1/m", "property": "optical response and colour of a metal", "method": {"name": "r²SCAN", "program": "dft", "known_error": "In our tests on 21 metals, its reflectance near 633 nm missed the measured one by 4 percentage points in the median, but by 19 to 28 in copper, TiN and AuAl₂, and in an earlier test by 38 in VN."}, "notes": ["The spectrum is that of independent particles, without local fields or spin–orbit coupling. The free electrons' damping isn't calculated, but taken as 0.1 eV. The transitions between bands are smeared by 0.1 eV, and their lifetimes, which would smooth peaks and dips, are left out.", "A reflectance is a flat surface's at normal incidence, and the colour is that of its mirror reflection in daylight. They and ε are means over polarisations. The film is free-standing and has that mean ε, and the sunlight is AM1.5G. The sphere is far smaller than the wavelength, and a value for a range is a mean over photon energy.", "The lowest plasmon is taken as the first energy at which ε₁ rises through zero with an ε₂ under 2, or under 5 if that zero is sharp. The strongest peak of energy loss can lie far higher. Over 8 eV ε₁ often grazes zero, so the plasmon can be many eV wide, and another zero could have counted. Its energy hasn't been tested against measurement."], "caution": "The crystal's structure or ground state is in some doubt; see the notes after the results.", "structure": {"cell": {"a": 7.239, "b": 4.347, "c": 7.604, "beta": 108.77}, "sites": [["Mg", "2e", 0.0342, 0.25, 0.2358], ["Mg", "2e", 0.3125, 0.25, 0.9413], ["Mg", "2e", 0.6926, 0.25, 0.396], ["Pt", "2e", 0.075, 0.25, 0.6119], ["Bi", "2e", 0.6602, 0.25, 0.7886]], "relaxed_in": "r²SCAN", "starting_structure": "a calculated one from the Alexandria database"}, "values": {"unscreened_plasma_energy_of_free_electrons_eV": 3.68, "least_unscreened_plasma_energy_over_polarisations_eV": 2.13, "polarisation_of_plasmon_and_onset": "in the direction in which the crystal conducts best", "lowest_plasmon_eV": 12.16, "interband_onset_eV": null, "reflectance_percent": {"450 nm": 58, "550 nm": 56, "633 nm": 53, "650 nm": 53}, "permittivity_at_633_nm": {"ε1": 6.6, "ε2": 25}, "interband_ε2": {"0.5 eV": 20, "0.75 eV": 15, "1 eV": 16, "1.25 eV": 18, "1.5 eV": 20, "2 eV": 25, "3 eV": 17, "5 eV": 5.5}, "colour_CIELAB": {"L*": 79, "a*": -2, "b*": -2, "C*": 3}, "sunlight_absorbed_by_an_opaque_piece_percent": 46, "daylight_through_a_10_nm_film_percent": 18, "width_of_hyperbolic_range_eV": 0.19, "absorption_of_a_small_sphere_in_water_um2_per_um3": {"400 to 700 nm": 12, "700 to 1350 nm": 5.0}, "mean_interband_ε2_from_800_to_2500_nm": 18}, "ground_state": {"method": "r²SCAN", "program": "dft", "energy_above_hull_meV_per_atom": 91, "magnetic_order": "none"}, "notes_on_the_results": {"notes": ["The free electrons' plasma energy is 3.68 eV (4.4 along b, 4.1 at 13° from a and 2.1 at 32° from c). The plasmon is given for light polarised in the direction in which the crystal conducts best. That polarisation's ε₁ first rises through zero at 1.14 eV, but with an ε₂ of 11 that is too damped to count as a plasmon. The lowest zero that is sharp, or has little loss, is the plasmon at 12.16 eV.", "Up to 8 eV, the mean ε₂ of the transitions between bands has a local peak of 25 at 1.9 eV. For light polarised in the direction in which the crystal conducts best, the ε₂ of the transitions between bands is already over 1 at 0.3 eV, the lowest energy that is looked at, so no onset is given. A clear window, in which it stays under 1 just above the plasmon, is looked for only where the plasmon lies under 5 eV.", "At 633 nm, by axis, ε is 2.8 + 24i at 11° from a, 7.0 + 16i along b and 10 + 35i at 30° from c. Depending on the polarisation, the reflectance runs from 45 to 59%, a contrast of 14 points.", "The absorption of a small sphere of it in water has no strong, clear peak between 0.5 and 5 eV, but rises to 94 μm² per μm³ by 5 eV. The sphere's plasmon needs ε₁ near −3.5 and a small ε₂.", "From 0.64 eV to 0.83 eV the crystal is hyperbolic: ε₁ is negative for one polarisation and positive for another, and in both larger in size than ε₂. The loss matters least at 0.72 eV, where ε is −27 + 20i along b and 18 + 13i at 40° from c. Its lower end is set by the positive ε₁, and just beyond it ε is 15 + 15i at 38° from c. Its upper end is set by the negative ε₁, and just beyond it ε is −15 + 15i along b.", "The remaining notes are on the crystal's structure and ground state.", "The crystal's relaxation moved far from the starting structure."]}, "run_times": {"this_property": ["r²SCAN single point with independent-particle optics (10 atoms, 250 k-points, 138 bands, k·p interpolation between the k-points): 2.6 min on 4 vCPUs (Intel Xeon)."]}}